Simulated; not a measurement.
{"formula": "CaMgAuGa", "space_group": "Cmc2_1", "property": "plasma frequency and Fermi velocity", "method": {"name": "r²SCAN", "program": "The DFT code and BoltzTraP2 26.3.1", "known_error": "In our tests on 28 metals, its plasma frequencies missed the measured ones by 13% in the median and were mostly too high, most of all in the magnets Fe and FeSn, at 1.7 and 2.6 times the measured."}, "notes": ["BoltzTraP2 interpolated the bands from 3923 irreducible k-points. The sums over the Fermi surface are at 300 K, without spin–orbit coupling. The plasma frequency is Drude's, unscreened. All electrons are taken to have one mean free path λ, which isn't calculated. Correlations that make electrons heavier are left out."], "structure": {"cell": {"a": 4.444, "b": 10.262, "c": 7.5}, "sites": [["Ca", "4a", 0, 0.0691, 0], ["Mg", "4a", 0, 0.3559, 0.1814], ["Au", "4a", 0, 0.2182, 0.4895], ["Ga", "4a", 0, 0.3544, 0.794]], "relaxed_in": "r²SCAN", "starting_structure": "a calculated one from the Open Quantum Materials Database"}, "values": {"plasma_frequency_eV": 4.37, "rms_fermi_velocity_1e5_m_per_s": 6.44, "resistivity_times_mean_free_path_1e-16_ohm_m2": 17.5, "lowest_plasma_frequency_eV": 3.59, "highest_plasma_frequency_eV": 5.01, "resistivity_times_mean_free_path_along_best_axis_1e-16_ohm_m2": 13.8, "resistivity_times_mean_free_path_along_worst_axis_1e-16_ohm_m2": 23.5}, "ground_state": {"method": "r²SCAN", "program": "dft", "energy_above_hull_meV_per_atom": 49, "magnetic_order": "none"}, "notes_on_the_results": {"notes": ["The plasma frequency is 5.01 eV along c, 4.40 along a and 3.59 along b, with a root mean square of 4.37. On their own k-mesh, these sums have 0.38 states per eV and atom at the Fermi level.", "The resistivity times λ is 13.8 × 10⁻¹⁶ Ω m² along c, 17.8 along a and 23.5 along b, with a harmonic mean of 17.5."]}, "run_times": {"this_property": ["r²SCAN single point with band energies (8 atoms, 288 k-points, bands at 90 k-points): 27 s on 4 vCPUs (AMD EPYC).", "r²SCAN single point with band energies, 9 runs (8 atoms, 288 k-points): from 14 s (bands at 505 k-points) to 50 s (bands at 1,962 k-points) on 16 vCPUs (AMD EPYC), summing to 4.0 min.", "BoltzTraP2, band interpolation and Boltzmann transport, 4 runs (8 atoms, 5 bands): from 7 s (90 irreducible k-points) to 16 s (1,400 irreducible k-points) on 4 vCPUs (AMD EPYC), summing to 42 s.", "BoltzTraP2, band interpolation and Boltzmann transport (8 atoms, 5 bands, 3,923 irreducible k-points): 63 s on 32 vCPUs (AMD EPYC).", "Together these used 1.7 vCPU-hours."]}}